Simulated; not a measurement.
{"formula": "Y2ScP2", "space_group": "P4/mbm", "property": "optical response and colour of a metal", "method": {"name": "r²SCAN", "program": "dft", "known_error": "In our tests on 21 metals, its reflectance near 633 nm missed the measured one by 4 percentage points in the median, but by 19 to 28 in copper, TiN and AuAl₂, and in an earlier test by 38 in VN."}, "notes": ["The spectrum is that of independent particles, without local fields or spin–orbit coupling. The free electrons' damping isn't calculated, but taken as 0.1 eV. The transitions between bands are smeared by 0.1 eV, and their lifetimes, which would smooth peaks and dips, are left out.", "A reflectance is a flat surface's at normal incidence, and the colour is that of its mirror reflection in daylight. They and ε are means over polarisations. The film is free-standing and has that mean ε, and the sunlight is AM1.5G. The sphere is far smaller than the wavelength, and a value for a range is a mean over photon energy.", "The lowest plasmon is taken as the first energy at which ε₁ rises through zero with an ε₂ under 2, or under 5 if that zero is sharp. The strongest peak of energy loss can lie far higher. Over 8 eV ε₁ often grazes zero, so the plasmon can be many eV wide, and another zero could have counted. Its energy hasn't been tested against measurement."], "caution": "The crystal's structure or ground state is in some doubt; see the notes after the results.", "values": {"unscreened_plasma_energy_of_free_electrons_eV": 2.78, "least_unscreened_plasma_energy_over_polarisations_eV": 2.73, "polarisation_of_plasmon_and_onset": "none, as they are those of the mean ε", "lowest_plasmon_eV": 16.32, "interband_onset_eV": null, "reflectance_percent": {"450 nm": 38, "550 nm": 38, "633 nm": 39, "650 nm": 38}, "permittivity_at_633_nm": {"ε1": 9.2, "ε2": 11}, "interband_ε2": {"0.5 eV": 15, "0.75 eV": 6.9, "1 eV": 14, "1.25 eV": 15, "1.5 eV": 8.0, "2 eV": 11, "3 eV": 12, "5 eV": 9.2}, "colour_CIELAB": {"L*": 68, "a*": 1, "b*": 0, "C*": 1}, "sunlight_absorbed_by_an_opaque_piece_percent": 60, "daylight_through_a_10_nm_film_percent": 37, "width_of_hyperbolic_range_eV": 0.0, "absorption_of_a_small_sphere_in_water_um2_per_um3": {"400 to 700 nm": 12, "700 to 1350 nm": 6.9}, "mean_interband_ε2_from_800_to_2500_nm": 11}, "structure": {"cell": {"a": 7.371, "c": 3.9}, "sites": [["Y", "4g", 0.1552, 0.6552, 0], ["Sc", "2b", 0, 0, 0.5], ["P", "4h", 0.3445, 0.8445, 0.5]], "relaxed_in": "r²SCAN", "starting_structure": "a calculated one from the Alexandria database"}, "ground_state": {"method": "r²SCAN", "program": "dft", "energy_above_hull_meV_per_atom": 71, "magnetic_order": "none", "kind_of_order_is_decided_in_this_method": false}, "notes_on_the_results": {"notes": ["The free electrons' plasma energy is 2.78 eV (2.7 across c and 2.9 along c). The mean ε₁ first rises through zero at 0.71 eV, but with an ε₂ of 8.9 that is too damped to count as a plasmon. The lowest zero that is sharp, or has little loss, is the plasmon at 16.32 eV.", "Up to 8 eV, the mean ε₂ of the transitions between bands has local peaks of 17 at 1.2 eV and 13 at 3.2 eV. It is already over 1 at 0.3 eV, the lowest energy that is looked at, so no onset is given. A clear window, in which it stays under 1 just above the plasmon, is looked for only where the plasmon lies under 5 eV.", "Between 0.5 and 5 eV, a small sphere of it in water absorbs with its most prominent peak at 0.69 eV, where its cross-section for each volume is 7.6 μm² per μm³ and ε is −3.8 + 9.0i for the polarisation that absorbs most. By 5 eV that cross-section has risen further, to 42. The sphere's plasmon needs ε₁ near −3.5 and a small ε₂.", "From 3.94 eV to 4.32 eV, ε₁ is negative for one polarisation and positive for another, and that is the widest of several such stretches. But to count as hyperbolic it has to be larger in size than ε₂ in both, and no such range is 0.05 eV wide. Within that stretch it comes nearest at 4.12 eV, where ε is 3.7 + 11i across c and −1.7 + 10i along c.", "The remaining notes are on the crystal's structure and ground state.", "The magnetic order is undecided, since the lowest states are too close to rank with confidence."]}, "run_times": {"this_property": ["r²SCAN single point with independent-particle optics (10 atoms, 300 k-points, 150-point k-mesh for the optics, 136 bands, k·p interpolation between the k-points): 57 s on 4 vCPUs (AMD EPYC)."]}}